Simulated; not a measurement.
{"formula": "CaLa2Fe3O9", "space_group": "Pnma", "property": "relaxed structure and formation energy", "method": {"name": "r²SCAN+U (U = 2.5 eV on Fe)", "program": "dft", "known_error": "On oxides and halides with a U in our tests, it missed measured formation enthalpies by 0.03 eV per atom and volumes by 1% on average. Its competing phases and elements may have used any of our builds. Put on one zero, their energies agreed within 0.13 meV per atom in nine of ten, but about one magnetic run in fifty ended in another state."}, "notes": ["A learned potential took the relaxation's first steps, and DFT finished it. No distortion of lower symmetry was looked for, except any that an order of spins or orbitals brings, so the crystal may be unstable against one.", "The hull is built from a list of measured and predicted phases of these elements, in the same method. Most of those were relaxed by a learned potential and then loosely by DFT, which in a few left the potential's cell as it was.", "The energies of the metals with a U, and of O₂, F₂ and Cl₂, each have a shift that is fitted to measured formation enthalpies.", "A label such as La1 counts that element's sites, in the structure's order.", "The formation energy is relative to fcc Ca, double hcp La, Fe's fitted energy and O₂'s fitted energy.", "Our list of phases has no other structure of this formula, so none was compared.", "The relaxed crystal is itself among the listed phases, one from the Materials Project.", "In our tests on oxides, the gap in r²SCAN with a U missed measured ones by 0.5 eV on average, and was about as often too wide as too narrow.", "r²SCAN+U can choose the wrong magnetic order, or give one to a crystal that really has none."], "caution": "Some of these results are doubtful; see the notes after them.", "values": {"formation_energy_eV_per_atom": -2.639, "energy_above_hull_meV_per_atom": 3, "band_gap_eV": 0.18, "gap_is_direct": false, "least_direct_gap_eV": 0.3, "density_g_per_cm3": 5.93, "volume_Å3_per_atom": 11.74, "magnetic_order": "antiferromagnetic", "kind_of_order_is_decided_in_this_method": true, "net_moment_μB_per_formula_unit": 0.0, "dimensions_of_bonding": 3, "is_polar": false, "nearest_neighbours_Å": {"Fe–O": 1.92, "Ca–O": 2.37, "La–O": 2.42}, "neighbours": {"Ca": "8 O at 2.37 to 2.74 Å [2 more O at 3.15 to 3.18 Å]", "La1 and La2": "9 O at 2.42 to 3.01 Å [1 more O at 3.06 to 3.11 Å]", "Fe1": "6 O (2 at 1.92, 2 at 1.95 and 2 at 1.96 Å) [FeO₆ octahedron]", "Fe2": "6 O (3 at 1.97, 1 at 2.00 and 2 at 2.05 Å) [FeO₆ octahedron, angles 86 to 94°]", "O1": "2 Fe at 1.96 Å (160° apart), 3 La (1 at 2.44, 1 at 3.01 and 1 at 3.06 Å) and 1 Ca at 2.52 Å", "O2 and O4": "2 Fe at 1.92 to 2.05 Å (153 to 159° apart), 1 Ca at 2.37 to 2.62 Å and 2 La (1 at 2.44 to 2.58 and 1 at 2.74 to 2.97 Å)", "O3": "2 Fe at 2.00 Å (155° apart) and 2 La at 2.42 and 2.52 Å", "O5": "2 Fe at 1.95 and 2.05 Å (160° apart), 2 La at 2.48 and 2.64 Å and 1 Ca at 2.74 Å", "O6": "2 Fe at 1.97 Å (153° apart), 1 Ca at 2.39 Å and 2 La at 2.64 and 2.75 Å"}, "shortest_distances_of_other_pairs_Å": {"La–Fe": 3.18, "Ca–Fe": 3.19, "Ca–La": 3.78, "Fe–Fe": 3.84, "La–La": 3.88}, "lowest_mixture_of_other_formulas": [{"formula": "LaFeO3", "space_group": "Pnma", "share_of_atoms": 0.667, "formation_energy_eV_per_atom": -2.848, "structure_is_from": "the Materials Project"}, {"formula": "CaFeO3", "space_group": "Pnma", "share_of_atoms": 0.333, "formation_energy_eV_per_atom": -2.231, "structure_is_from": "the Materials Project"}], "energy_above_that_mixture_meV_per_atom": 3}, "structure": {"cell": {"a": 16.58, "b": 7.74, "c": 5.49}, "sites": [["Ca", "4c", 0.153, 0.25, 0.0056], ["La", "4c", 0.3224, 0.25, 0.49], ["La", "4c", 0.4927, 0.25, 0.0045], ["Fe", "4a", 0, 0, 0], ["Fe", "8d", 0.1692, 0.0018, 0.4949], ["O", "4c", 0.0025, 0.25, 0.9386], ["O", "4c", 0.1695, 0.25, 0.5774], ["O", "4c", 0.3432, 0.25, 0.9262], ["O", "8d", 0.0707, 0.0334, 0.2738], ["O", "8d", 0.0909, 0.5355, 0.7794], ["O", "8d", 0.2371, 0.0435, 0.206]], "relaxed_in": "r²SCAN+U (U = 2.5 eV on Fe)", "before_relaxation": {"source": "a calculated one from the Materials Project", "space_group": "Pnma", "cell": {"a": 16.663, "b": 7.848, "c": 5.544}, "sites": [["Ca", "4c", 0.1554, 0.25, 0.0065], ["La", "4c", 0.3224, 0.25, 0.4923], ["La", "4c", 0.4916, 0.25, 0.0031], ["Fe", "4a", 0, 0, 0], ["Fe", "8d", 0.1675, 0.0014, 0.4996], ["O", "4c", 0.0035, 0.25, 0.9305], ["O", "4c", 0.1716, 0.25, 0.5777], ["O", "4c", 0.3387, 0.25, 0.9283], ["O", "8d", 0.0711, 0.0345, 0.2873], ["O", "8d", 0.0945, 0.5397, 0.7811], ["O", "8d", 0.2373, 0.0409, 0.2124]]}}, "notes_on_the_results": {"notes": ["Through its 8 O, Ca shares faces with 2 Fe, edges with 5 La and 4 Fe, and corners with 6 La and 2 Fe. Through its 9 O, La1 shares faces with 2 Fe, edges with 3 Ca, 2 La and 6 Fe, and corners with 2 Ca and 5 La. Through its 9 O, La2 shares faces with 2 Fe, edges with 2 Ca, 4 La and 6 Fe, and corners with 4 Ca and 1 La. Through its 6 O, Fe1 shares faces with 2 Ca, edges with 6 La, and corners with 6 Fe (Fe–O–Fe 159 to 160°). Through its 6 O, Fe2 shares faces with 2 La, edges with 2 Ca and 3 La, and corners with 1 Ca and 6 Fe (Fe–O–Fe 153 to 160°).", "In its magnetic order, a distortion shifts atoms by up to 0.06 Å, which is averaged out in the structure that is given. Before that averaging, half of Fe1 has 6 O (2 at 1.96, 2 at 1.98 and 2 at 2.02 Å) and half has 6 O (2 at 1.89, 2 at 1.91 and 2 at 1.93 Å); half of Fe2 has 6 O at 1.98 to 2.03 Å and half has 6 O at 1.94 to 2.09 Å.", "Occupations of the d shells' natural orbitals, out of 1 for each spin, with U = 2.5 eV on Fe: half of Fe1, majority 1.00 × 3, 0.98, 0.94 and minority 0.31, 0.24, 0.12, 0.11 × 2; half of Fe1, majority 1.00 × 3, 0.83, 0.81 and minority 0.35, 0.33, 0.18 × 2, 0.16; Fe2, majority 1.00 × 2, 0.99, 0.97 × 2 and minority 0.29, 0.27, 0.11 × 2, 0.10.", "The electrons with a U may settle in several states, and this is the lowest that a search found in this cell.", "The band gap is indirect, from the zone-boundary point k = (0, 0.5, 0.5) to the zone-boundary point k = (0, 0.5, 0). The least direct gap lies at the zone-boundary point k = (0.5, 0.5, 0). Here k is in the reciprocal axes of the conventional cell."]}, "run_times": {"relaxation_and_ground_state": ["The learned potential PET-OMat, first guess at the structure, which DFT may not use (60 atoms): 11 s on 4 vCPUs (AMD EPYC).", "r²SCAN+U single point, 76 runs: from 13 s (60 atoms, 12 k-points, spin-polarised) to 7.9 min (60 atoms, 140 k-points, spin-polarised) on 16 vCPUs, summing to 89 min.", "r²SCAN+U search for the lowest filling of the orbitals (60 atoms, 6 k-points, spin-polarised, light settings): 3.1 min on 4 vCPUs (AMD EPYC).", "r²SCAN+U search for the lowest filling of the orbitals, 2 runs (60 atoms, 6 k-points, spin-polarised, light settings): 28 s to 8.6 min each on 16 vCPUs (AMD EPYC).", "r²SCAN+U relaxation, 12 runs (spin-polarised): from 1.7 min (60 atoms, 64 k-points, 6 steps) to 6.8 min (60 atoms, 60 k-points, 8 steps) on 16 vCPUs (AMD EPYC), summing to 43 min.", "r²SCAN+U relaxation (60 atoms, 140 k-points, spin-polarised, 6 steps): 7.8 min on 32 vCPUs (AMD EPYC).", "r²SCAN+U single point with band energies, 2 runs (60 atoms, 60 k-points, spin-polarised): 3.0 min (bands at 74 k-points) and 5.5 min (bands at 134 k-points) on 16 vCPUs.", "Together these used 44 vCPU-hours."]}}